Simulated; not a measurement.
{"formula": "ZnO", "space_group": "P6_3mc", "property": "a dopant's or impurity's charge states, levels and formation energy", "of": {"defect": "interstitial N"}, "series": ["Guests between the atoms in ZnO (P6_3mc)", "N between the atoms in different crystals"], "results": {"r²SCAN": {"method": {"name": "r²SCAN supercell at one k-point, searched from several starting structures in PBEsol, with more supplied afterwards, corrected for its size, and set against HSE06's band edges, with the energies of the states that are stable or nearly so from a larger supercell of 140 atoms", "program": "VASP 6.6.1 for the supercells and the alignment of the band edges, and our DFT code for the host's permittivities, gap in HSE06 and competing phases, with our own scripts for the search, the relaxations and the size correction", "known_error": "As it's run here, against 10 measured levels of interstitials (all in Si or Ge), this method was 0.08 eV off on average, or 7% of the gap (18% at worst), where guessing mid-gap is 27% off. Any that it didn't find in the gap (2) count as at its edge. That passed our mark. The tests of the method as it's run here weren't blind: the calculation, and our rules for which values count, were refined after results on those cases had been seen, though nothing was fitted to them. Formation energies were checked only for 8 interstitial 3d metals in Si, and were 0.43 eV (16%) from measured ones on average, and mostly too low.", "formation_energies": "They are VASP's, all lowered by 0.04 eV, which is our DFT code's difference from it on single points at a charge of +1, each with its own elements. That is because VASP's PAW files here are lighter. At a charge of +3 the shifted energy still lies about 0.24 eV above our DFT code's."}, "values": {"host_band_gap_in_HSE06_eV": 2.54, "stable_charges": [3, 1, 0], "further_charges_may_be_stable": true, "transition_levels": [{"charges": "+3/+1", "above_valence_band_eV": 0.24, "below_conduction_band_eV": 2.3}, {"charges": "+1/0", "above_valence_band_eV": 1.96, "below_conduction_band_eV": 0.58}], "formation_energy_with_fermi_level_at_valence_band_top_eV": {"+3": 2.86, "+2": 3.4, "+1": 3.34, "0": 5.3, "-1": 8.33}, "formation_energy_with_fermi_level_in_mid_gap_eV": 4.61, "growth_for_these_energies": {"favours_the_defect": "most", "chemical_potentials_from_elements_at_0_K_eV": {"N": -1.03}, "in_equilibrium_with": ["N₂ gas at 1000 K and 1 bar"]}, "unpaired_electrons": {"+3": 0, "+1": 2, "0": 1}, "capture_of_a_carrier": {"charge_before": 0, "captures": "hole", "zero_phonon_line_eV": 1.96, "relaxation_energy_eV": 0.84, "mean_phonon_energy_meV": null, "huang_rhys_factor": null, "classical_barrier_to_nonradiative_capture_eV": 0.38, "emission_peak_if_radiative_eV": 1.13, "emission_width_at_300_K_eV": null}}, "bader_charges": {"method": "Bader's partition of r²SCAN's density in our DFT code, on VASP's structures and spins, in units of e. They are usually much smaller than formal charges.", "by_the_cell's_charge": {"+3": {"guest": 0.47, "nearest_neighbours": [{"element": "O", "count": 2, "mean_charge": -0.64, "in_the_perfect_crystal": -1.29}]}, "+1": {"guest": -0.19, "nearest_neighbours": [{"element": "O", "count": 1, "mean_charge": -0.63, "in_the_perfect_crystal": -1.29}]}, "0": {"guest": -0.51, "nearest_neighbours": [{"element": "O", "count": 1, "mean_charge": -0.82, "in_the_perfect_crystal": -1.29}]}}}, "second_code": {"method": "Our DFT code repeated the stable states in r²SCAN as single points on VASP's structures and spins, with its own PAW files and its own energies of the elements. It then searched each for a lower electronic state, with the spin free and the atoms held. The structures, the band edges, any change in a larger supercell and any hydrogen-like estimate are taken from the first calculation, so those aren't checked.", "levels_above_valence_band": {"(+3/+1)": {"VASP_eV": 0.24, "dft_eV": 0.36, "difference_as_percent_of_the_gap": 4.7}, "(+1/0)": {"VASP_eV": 1.96, "dft_eV": 2.03, "difference_as_percent_of_the_gap": 2.8}}, "formation_energy_from_the_elements_in_mid_gap": {"VASP_eV": 3.62, "dft_eV": 3.58, "difference_as_percent": -1.0}, "search_by_charge": {"+3": "It found no state more than 0.05 eV lower.", "+1": "It found no state more than 0.05 eV lower.", "0": "It found no state more than 0.05 eV lower."}}}, "HSE06": {"method": {"name": "HSE06 supercell at one k-point, with the atoms relaxed from where r²SCAN left them after a search in PBEsol, and also from where the other hybrid did, and from the structures that were supplied afterwards, and corrected for its size, with r²SCAN's changes of energy in a larger supercell of 140 atoms", "program": "Our DFT code, after the semilocal runs in VASP 6.6.1, with our own scripts for the search, the relaxations and the size correction", "known_error": "As it's run here, against 9 measured levels of interstitials (all in Si or Ge), this method was 0.13 eV off on average, or 12% of the gap (28% at worst), where guessing mid-gap is 26% off. Any that it didn't find in the gap (2) count as at its edge. That missed our pass mark, since it lacked over a fifth of the levels. It gave no value for 1 more. The tests of the method as it's run here weren't blind: the calculation, and our rules for which values count, were refined after results on those cases had been seen, though nothing was fitted to them."}, "values": {"host_band_gap_eV": 2.54, "stable_charges": [3, 1, 0], "further_charges_may_be_stable": true, "transition_levels": [{"charges": "+3/+1", "above_valence_band_eV": 0.46, "below_conduction_band_eV": 2.09}, {"charges": "+1/0", "above_valence_band_eV": 2.0, "below_conduction_band_eV": 0.55}]}}, "DD-RSH-CAM": {"method": {"name": "DD-RSH-CAM supercell at one k-point, with the atoms relaxed from where r²SCAN left them after a search in PBEsol, and also from where the other hybrid did, and from the structures that were supplied afterwards, and corrected for its size, with r²SCAN's changes of energy in a larger supercell of 140 atoms", "program": "Our DFT code, after the semilocal runs in VASP 6.6.1, with our own scripts for the search, the relaxations and the size correction", "known_error": "As it's run here, against 9 measured levels of interstitials (all in Si or Ge), this method was 0.23 eV off on average, or 20% of the gap (54% at worst), and mostly too high, where guessing mid-gap is 26% off. Any that it didn't find in the gap (2) count as at its edge. That missed our pass mark, since it lacked over a fifth of the levels. It gave no value for 1 more. The tests of the method as it's run here weren't blind: the calculation, and our rules for which values count, were refined after results on those cases had been seen, though nothing was fitted to them."}, "values": {"host_band_gap_eV": 3.94, "stable_charges": [3, 1, 0], "further_charges_may_be_stable": true, "transition_levels": [{"charges": "+3/+1", "above_valence_band_eV": 1.4, "below_conduction_band_eV": 2.54}, {"charges": "+1/0", "above_valence_band_eV": 3.16, "below_conduction_band_eV": 0.78}]}}}, "formation_energy_from_the_elements_in_mid_gap": {"about": "The guest comes from its element at 0 K, and any atom that it replaces returns to its own, so no compound limits their chemical potentials. The Fermi level is in the middle of HSE06's gap, and each method has its own lowest charge there. The elements have r²SCAN's structures and magnetic orders in each method, but for weak moments and moves worth under 0.05 eV, and any change that r²SCAN found in a larger supercell is added in each. Unless it's noted otherwise, the r²SCAN and rev-vdW-DF2 values are VASP's, shifted by our DFT code's difference from it on single points in r²SCAN. The HSE06 value comes from the same code and supercells as its levels, with no dispersion forces. The rev-vdW-DF2 value comes from single points in VASP on r²SCAN's structures and spins, at each charge within 0.5 eV of the lowest in r²SCAN. HSE06's and rev-vdW-DF2's formation energies haven't been checked against measurements.", "r²SCAN": {"program": "VASP, shifted towards our DFT code", "charge": 1, "energy_eV": 3.58}, "HSE06": {"program": "our DFT code", "charge": 1, "energy_eV": 3.85, "by_charge_with_fermi_level_at_valence_band_top_eV": {"+3": 1.66, "+1": 2.58, "0": 4.57}}, "rev-vdW-DF2": {"program": "VASP, shifted towards our DFT code", "charge": 1, "energy_eV": 3.71}, "agreement": {"on_the_sign": "they agree", "spread_eV": 0.27, "spread_as_percent_of_the_mean_size": 7}}, "explaining_quantities": {"about": "These are for the first supercell, and the charges that came out stable, except those whose energy is only an estimate. Each functional relaxes from the last one's structure, and stops once it's predicted to gain under 8 meV more (16 in r²SCAN, after its first step), so distances may be a few hundredths of an Å off its own minimum, or still the last one's. One k-point can split bonds that should be equal, by as much as 6% for a soft centre in a narrow gap, and so a splitting of that size doesn't show a real distortion. A guest's move off its site may be false too. Orbitals are Kohn–Sham ones at the supercell's one k-point, which misses the band edges, and count from that functional's own valence-band top with no correction for the cell's charge, so they aren't transition levels. The nearest atoms needn't all be bonded.", "host_band_edges_on_r²SCAN's_structure_with_the_mean_potentials_aligned": {"r²SCAN": {"valence_band_top_eV": 0.0, "conduction_band_bottom_eV": 1.23}, "HSE06": {"valence_band_top_eV": -0.91, "conduction_band_bottom_eV": 1.63}}, "host_static_permittivity_in_r²SCAN_principal_values": [8.8, 8.8, 9.7], "r²SCAN": {"moments_and_shares": "within VASP's atomic spheres", "by_charge": {"+3": {"nearest_atoms_Å": {"O": [1.25, 1.28], "Zn": [2.07, 2.66]}, "largest_move_of_a_host_atom_Å": 1.02, "the_cell's_moment_μB": 0, "highest_filled_orbital": {"eV": -0.22, "percent_on_the_guest": 0}, "lowest_empty_orbital": {"eV": 0.8, "percent_on_the_guest": 46}}, "+1": {"nearest_atoms_Å": {"O": [1.27], "Zn": [2.02, 2.02, 2.75]}, "largest_move_of_a_host_atom_Å": 0.7, "the_cell's_moment_μB": 2, "moment_on_the_guest_μB": 0.81, "highest_filled_orbital": {"eV": -0.14, "percent_on_the_guest": 0}, "lowest_empty_orbital": {"eV": 1.33, "percent_on_the_guest": 32}}, "0": {"nearest_atoms_Å": {"O": [1.37], "Zn": [1.92, 1.92, 2.59]}, "largest_move_of_a_host_atom_Å": 0.85, "the_cell's_moment_μB": 1, "moment_on_the_guest_μB": 0.5, "highest_filled_orbital": {"eV": 1.19, "percent_on_the_guest": 28}, "lowest_empty_orbital": {"eV": 2.22, "percent_on_the_guest": 1}}}}, "HSE06": {"moments_and_shares": "Hirshfeld's and Voronoi's, in our DFT code", "by_charge": {"+3": {"nearest_atoms_Å": {"O": [1.23, 1.25], "Zn": [2.09, 2.65]}, "largest_move_of_a_host_atom_Å": 1.03, "the_cell's_moment_μB": 0, "highest_filled_orbital": {"eV": -0.25, "percent_on_the_guest": 0}, "lowest_empty_orbital": {"eV": 2.54, "percent_on_the_guest": 46}}, "+1": {"nearest_atoms_Å": {"O": [1.24], "Zn": [2.06, 2.06, 2.74]}, "largest_move_of_a_host_atom_Å": 0.69, "the_cell's_moment_μB": 2, "moment_on_the_guest_μB": 1.03, "highest_filled_orbital": {"eV": -0.17, "percent_on_the_guest": 7}, "lowest_empty_orbital": {"eV": 3.0, "percent_on_the_guest": 37}}, "0": {"nearest_atoms_Å": {"O": [1.35], "Zn": [1.92, 1.92, 2.58]}, "largest_move_of_a_host_atom_Å": 0.83, "the_cell's_moment_μB": 1, "moment_on_the_guest_μB": 0.63, "highest_filled_orbital": {"eV": 1.37, "percent_on_the_guest": 35}, "lowest_empty_orbital": {"eV": 3.49, "percent_on_the_guest": 1}}}}, "DD-RSH-CAM": {"moments_and_shares": "Hirshfeld's and Voronoi's, in our DFT code", "by_charge": {"+3": {"nearest_atoms_Å": {"O": [1.21, 1.23], "Zn": [2.11, 2.64]}, "largest_move_of_a_host_atom_Å": 1.03, "the_cell's_moment_μB": 0, "highest_filled_orbital": {"eV": -0.29, "percent_on_the_guest": 0}, "lowest_empty_orbital": {"eV": 4.24, "percent_on_the_guest": 47}}, "+1": {"nearest_atoms_Å": {"O": [1.22], "Zn": [2.08, 2.09, 2.71]}, "largest_move_of_a_host_atom_Å": 0.69, "the_cell's_moment_μB": 2, "moment_on_the_guest_μB": 1.08, "highest_filled_orbital": {"eV": -0.19, "percent_on_the_guest": 5}, "lowest_empty_orbital": {"eV": 4.77}}, "0": {"nearest_atoms_Å": {"O": [1.35], "Zn": [1.94, 1.94, 2.57]}, "largest_move_of_a_host_atom_Å": 0.82, "the_cell's_moment_μB": 1, "moment_on_the_guest_μB": 0.67, "highest_filled_orbital": {"eV": 1.77, "percent_on_the_guest": 40}, "lowest_empty_orbital": {"eV": 4.91, "percent_on_the_guest": 1}}}}}, "structure": {"host": {"relaxed_in": "r²SCAN", "relaxed_by": "our DFT code", "cell": {"a": 3.235, "c": 5.212}, "sites": [["Zn", "2b", "1/3", "2/3", 0], ["O", "2b", "1/3", "2/3", 0.3796]], "starting_structure": "a measured one from the Crystallography Open Database"}, "defect_in_r²SCAN": {"supercell_vectors_Å": [[9.706, 0.0, 0.0], [4.853, 8.406, 0.0], [0.0, 0.0, 10.423]], "the_16_nearest_atoms_from_the_guest_by_charge_Å": {"+3": [["O", -1.09, 0.61, 0.12], ["O", 0.38, -0.22, -1.2], ["Zn", 1.24, -0.73, 1.49], ["Zn", -1.13, 0.65, -2.32], ["O", 2.59, 0.4, 0.64], ["O", 0.93, -2.46, 0.64], ["Zn", -0.77, 2.55, 1.29], ["Zn", -2.6, -0.63, 1.29], ["Zn", 2.71, 0.56, -1.27], ["Zn", 0.86, -2.64, -1.27], ["O", 0.88, 3.16, 0.54], ["O", -2.31, -2.37, 0.54], ["O", -2.53, -0.58, -2.21], ["O", -0.78, 2.48, -2.21], ["O", 0.89, -0.51, 3.36], ["Zn", 2.52, 2.29, 1.22]], "+1": [["O", -0.89, -0.49, -0.76], ["Zn", 1.48, -1.29, 0.47], ["Zn", -0.37, 1.93, 0.47], ["Zn", -2.36, -1.36, 0.42], ["Zn", -0.46, -0.27, -2.81], ["O", 2.87, -0.22, -0.33], ["O", 1.25, 2.59, -0.33], ["O", 1.26, -1.18, 2.39], ["O", -0.39, 1.68, 2.39], ["Zn", -0.38, -0.22, 2.92], ["O", -2.0, 2.56, -0.32], ["O", 1.21, -3.02, -0.32], ["O", -2.01, -1.16, 2.3], ["Zn", 2.87, 1.65, 0.3], ["O", 1.23, -1.18, -2.96], ["O", -0.4, 1.65, -2.97]], "0": [["O", -0.91, -0.52, -0.88], ["Zn", -0.33, 1.85, 0.4], ["Zn", 1.43, -1.22, 0.39], ["Zn", -2.23, -1.29, 0.36], ["Zn", -0.41, -0.24, -2.74], ["Zn", -0.29, -0.17, 2.83], ["O", 2.94, -0.19, -0.35], ["O", 1.31, 2.64, -0.35], ["O", 1.35, -1.15, 2.38], ["O", -0.32, 1.75, 2.38], ["O", -1.94, -1.12, 2.27], ["O", -1.96, 2.62, -0.34], ["O", 1.29, -3.01, -0.34], ["Zn", 2.9, 1.67, 0.27], ["O", -0.34, 1.69, -3.01], ["O", 1.29, -1.14, -3.01]]}}}, "notes": {"on all the methods": ["Charges from +3 to −3 were calculated, in a supercell of 72 atoms whose images lie 9.7 Å apart. There, at one mean-value k-point, away from Γ, VASP relaxed 53 defect structures with PBEsol, and then, with r²SCAN, the best at each charge that the defect held. A relaxation stops, often at its first step in the second functional, once it is predicted to gain under 4 meV more in the first or 8 meV in the second (16 after its first step), and that gain is counted. One that runs out of steps may have up to 50 meV left. The size correction (after Kumagai and Oba) uses a static permittivity of 8.8 to 9.7 by axis. Of the structures in PBEsol, 16 began from random places, at charges of +1 and 0. Where PBEsol left other forms near the best there, the lowest few were relaxed in r²SCAN too. Last, eight in PBEsol began from the best structure of a nearby charge, which led to a lower state at a charge of −1. That stage, with its finds carried to nearby charges, lowered the first supercell's own state by 0.16 eV at −1. Since the first supercell's size can decide between close structures, one more of them, at a charge of 0, was relaxed in r²SCAN in a larger one too. No clearly lower state came of that. After all that, four more structures were supplied, since other runs of ours suggested a lower state or a further stable charge. At +3, +2 and −2 there were three from a separate search of ours for the same defect, in r²SCAN and HSE06, whose moves of the atoms were copied from a wider supercell. At −3 there was one that we had relaxed from the structure that was supplied at the next charge. Each was relaxed in r²SCAN in the first supercell and, if it was sound there, in the larger one, which decides. That lowered r²SCAN's own state by 1.08 eV at +3, 0.37 eV at −2 and 0.97 eV at −3. At +2 it gave the only state that the defect holds by itself in r²SCAN.", "But for what was supplied, only its likeliest places and some random ones were calculated, so a lower one may have been missed.", "A guest that takes a host atom's site, and leaves that atom between the others, can count as this defect too, but the search often misses such forms. The values aren't compared with those of the two as separate defects, which may cost less.", "Only the nearest neighbours are listed, so longer bonds may be left out.", "Every value leaves out spin–orbit coupling, which in r²SCAN narrows the host's gap by 0.02 eV (2%).", "The host was relaxed with its symmetry kept. On a coarser k-mesh that both codes took, VASP's gap with the supercell's PAW files differs from our DFT code's in HSE06 by −0.058 eV (−2.3%), and in DD-RSH-CAM by −0.083 eV (−2.1%). The conduction-band bottom is set by our DFT code's gap, so depths below it from VASP's cells would change by as much against VASP's own.", "DD-RSH-CAM's share of exact exchange comes from the electronic permittivity in r²SCAN, and wasn't made self-consistent. Fitted to the screening in the random-phase approximation on r²SCAN's bands, its inverse range is 1.40 Å⁻¹.", "The search can still miss a lower structure. In 91 settled defects of a random sample, twelve further random starting structures at each charge that they held lowered the least energy at some Fermi level by over 0.1 eV in 11, in r²SCAN's first supercell. The median of those falls was 0.4 eV (17% of the gap), and the largest 1.9 eV. Counting unstable charges too, 27 of 424 states fell by over 0.1 eV. This record's values include no such further random structures.", "At a charge of −1, the search's last stage replaced its earlier state, for a gain of under 0.5 eV. That earlier state could still be the lower in a larger supercell or a hybrid.", "To scale any error here, 0.1 eV is 3.9% of this crystal's gap in HSE06. The tests and other runs of ours that the methods' notes cite mostly used earlier builds of the programs."], "on r²SCAN": ["Aligned by the mean electrostatic potential, HSE06's valence-band top lies 0.92 eV below r²SCAN's, and its conduction-band bottom 0.40 eV above r²SCAN's, whose gap is 1.23 eV with the supercell's settings. Unless it is said below, a deep level stays put while those edges move, so its depth changes by that edge's shift.", "With r²SCAN, VASP also relaxed the states that are stable or nearly so in a larger supercell, of 140 atoms whose images lie 12.4 Å apart, and corrected them likewise. That changed their energies by −0.26 eV at +3, −0.05 eV at +2, −0.12 eV at +1, −0.08 eV at 0, −0.11 eV at −2 and −0.17 eV at −3. The results include those changes, while the structures and the relaxation that follows a capture are the first cell's. Any other charge takes the change of the nearest one that was repeated. Counting from the valence-band top, the first cell alone gave (+3/+1) at 0.17 eV; (+1/0) at 1.92 eV. A still larger cell might move the formation energy by up to as much again, either way.", "The level (+3/+1) takes more than one electron at once (negative U), and there the charge +2 lies 0.31 eV higher. No negative state was found to be stable in the gap (though the crossing (0/−1) lies only 0.48 eV inside the conduction band).", "At a charge of 0, with one unpaired electron and 66% of the atoms' spin on one N, it has 1 O at 1.37 Å, and one O atom has moved 0.8 Å away from it. At a charge of +1, with two unpaired electrons and 80% of the atoms' spin on one N and one O, it has 1 O at 1.27 Å, and one O atom has moved 0.7 Å away from it. At a charge of +3, it has 2 O at 1.26 Å, and one O atom has moved 1.0 Å towards it.", "At a charge of −1 it or the atoms near it can rearrange, but the best such structure that was found misses being stable by 0.48 eV where it comes nearest: it has 1 O at 1.49 Å, and one O atom has moved 1.2 Å away from it.", "From its element at 0 K, whatever else that would form, it costs 1.03 eV less.", "At a charge of 0 the defect can capture a hole from the valence-band top, which frees 1.96 eV. The atoms then move, by 2.3 amu^½ Å in mass-weighted distance, and give 0.84 eV to phonons, so the emission peaks at 1.13 eV. Of that relaxation, 0.24 eV is the correction for the cell's size, mostly for the ions' polarisation beyond it. The motion and its forces are only those within the cell. The two states' parabolas cross 0.38 eV up, which is the classical barrier to capture without light. Any error in HSE06's gap passes into these energies. With the atoms held, the captured hole's level lies near its band as the supercell's own run has that, which needn't be at the edge from which these energies count. So it may be mixed with that band's states, which would weaken the forces, and the phonons' energy, the Huang–Rhys factor and any emission's width aren't settled. In our tests of an earlier version of this method in GaN, emission peaks were 0.15 to 0.9 eV too low, or 4 to 26% of its gap.", "That near the valence-band top, and at so high a charge, (+3/+1) may not lie in the gap at all, given the error of the correction for the cell's size. The study stops at a charge of +3, though the defect may have more electrons to lose. So a level may be missing, and the formation energy too high where the Fermi level is low.", "With the Fermi level at the valence-band top, the formation energy is 11.98 eV at a charge of −2 and 15.29 eV at −3. By these runs those charges are never stable, and in a larger cell the defect may not keep them.", "N₂ is taken as no richer than at 1000 K and 1 bar, and all else is at 0 K.", "The size correction reaches 2.2 eV in the first supercell, so the energy at a charge of +3 is less sure. The level (+3/+1) lies inside r²SCAN's own valence band, and would leave the gap if it moved with that edge to HSE06's. HSE06 often makes so wide a gap too narrow, by a few tenths of an eV or, in the widest, by over 2 eV, so levels may lie further from one edge or both than is given, and one just inside the true gap may be missed. The edges' error also passes into the formation energies of charged states, and of those with a shallow or localised carrier.", "The chemical potentials rest on energies at 0 K in r²SCAN, by our DFT code, of the elements, the host and any competing phases, each relaxed within its symmetry and searched for lower magnetic states in small cells. Those phases were picked from lists of known and predicted crystals by earlier calculations and learned potentials' estimates, so one may have been missed. Unmeasured cells that seem to be only the host with a little of the guest weren't counted."], "on HSE06": ["Our DFT code then relaxed the perfect cell and eleven of the defect's structures in HSE06, on the same lattice. The perfect cell's atoms moved by up to 0.01 Å, which gained 0.00 eV, and the defect's structures were given the same moves beforehand. The valence-band top and the gap of 2.54 eV are HSE06's by our DFT code for the crystal's own cell, whose atoms were relaxed likewise, but on a k-mesh and with its symmetry kept. That hardly changed the gap.", "At each structure's end our DFT code searched for a lower electronic state, with the net spin free. The atoms were held in that search, so it can miss a state that is lower only once they have moved. For the states that count it found none more than 0.03 eV lower.", "At a charge of +3 the defect was also relaxed from the structure and spin that it has in DD-RSH-CAM, which gave a lower state than it had until then. Last, this hybrid relaxed the defect straight from each supplied structure. At +3, +2, −2 and −3 that gave the state that counts, whose gain on relaxing is from there.", "With r²SCAN, VASP also relaxed the states that are stable or nearly so in a larger supercell, of 140 atoms whose images lie 12.4 Å apart, and corrected them likewise. That changed their energies by −0.26 eV at +3, −0.05 eV at +2, −0.12 eV at +1, −0.08 eV at 0, −0.11 eV at −2 and −0.17 eV at −3. HSE06 wasn't run in that cell, and its energies at those charges are given the same changes. Any other charge takes the change of the nearest one that was repeated.", "As the Fermi level rises through the gap, the defect's charge goes from +3 to +1, then 0. (+3/+1) lies 0.46 eV above the valence-band top and 2.09 eV below the conduction-band bottom. It takes more than one electron at once (negative U), and there the charge +2 lies 0.23 eV higher. (+1/0) lies 2.00 eV above the valence-band top and 0.55 eV below the conduction-band bottom. No negative state was found to be stable in the gap.", "Counting from the valence-band top, the study from r²SCAN's energies, in the same gap, has (+3/+1) at 0.24 eV; (+1/0) at 1.96 eV.", "At a charge of 0, with one unpaired electron and 63% of the atoms' spin on one N, it has 1 O at 1.35 Å, and one O atom has moved 0.8 Å away from it. At a charge of +1, with two unpaired electrons and 81% of the atoms' spin on one N and one O, it has 1 O at 1.24 Å. At a charge of +3, it has 2 O at 1.24 Å, and one O atom has moved 1.0 Å towards it.", "At a charge of −1 it can rearrange, but the best such structure that was found misses being stable by 0.64 eV where it comes nearest: it has 1 O at 1.48 Å, and one O atom has moved 1.2 Å away from it.", "The defect's own relaxation in HSE06 gained 0.94 eV at +3, 0.58 eV at +2, 0.04 eV at +1, 0.02 eV at 0, 0.02 eV at −1, 0.45 eV at −2 and 0.04 eV at −3.", "The following capture's numbers are only for information, and aren't settled, since one of its two states isn't counted as stable. At a charge of +3 the defect can capture an electron from the conduction-band bottom, which frees 1.86 eV. The atoms then move, by 4.2 amu^½ Å in mass-weighted distance, and give 1.46 eV to phonons, so the emission peaks at 0.40 eV. Of that relaxation, 0.21 eV is the correction for the cell's size, mostly for the ions' polarisation beyond it. The motion and its forces are only those within the cell. By the forces that set off that motion, the phonons' mean energy is 111 meV, and so the Huang–Rhys factor is 13. That makes the band 0.95 eV wide at half its height in the cold, and 0.96 eV at 300 K. The two states' parabolas cross 0.03 eV up, which is the classical barrier to capture without light. Any error in HSE06's gap passes into these energies. This capture is at the level (+3/+2), 0.68 eV above the valence-band top and 1.86 eV below the conduction-band bottom. That isn't among the levels above, since the state at a charge of +2 misses being stable by 0.23 eV where it comes nearest. In that state, with one unpaired electron and 58% of the atoms' spin on one N, it has 2 O at 1.32 to 1.36 Å, and one O atom has moved 1.0 Å towards it.", "The study stops at a charge of +3, though the defect may have more electrons to lose. So a level may be missing where the Fermi level is low.", "HSE06 often makes so wide a gap too narrow, by a few tenths of an eV or, in the widest, by over 2 eV, so levels may lie further from one edge or both than is given, and one just inside the true gap may be missed.", "The search can miss holes that are trapped on separate anions, and the hybrid was given a further start for them only where its notes say so, on one choice of atoms. So a state with several holes may lie lower than any here, by some tenths of an eV or more, which would move or add levels on the valence band's side."], "on DD-RSH-CAM": ["Our DFT code then relaxed the perfect cell and eleven of the defect's structures in DD-RSH-CAM, on the same lattice. The perfect cell's atoms moved by up to 0.01 Å, which gained 0.01 eV, and the defect's structures were given the same moves beforehand. The valence-band top and the gap of 3.94 eV are DD-RSH-CAM's by our DFT code for the crystal's own cell, whose atoms were relaxed likewise, but on a k-mesh and with its symmetry kept. That hardly changed the gap. DD-RSH-CAM's share of exact exchange falls from 100% at short range to 23% at long range, which is the inverse of the crystal's electronic permittivity, and is half way between at 0.3 Å.", "At each structure's end our DFT code searched for a lower electronic state, with the net spin free. The atoms were held in that search, so it can miss a state that is lower only once they have moved. For the states that count it found none more than 0.03 eV lower.", "At a charge of +3 the defect was also relaxed from the structure and spin that it has in HSE06, which gave no clearly lower state that it holds tightly. Last, this hybrid relaxed the defect straight from each supplied structure. At +3, +2, −2 and −3 that gave the state that counts, whose gain on relaxing is from there.", "With r²SCAN, VASP also relaxed the states that are stable or nearly so in a larger supercell, of 140 atoms whose images lie 12.4 Å apart, and corrected them likewise. That changed their energies by −0.26 eV at +3, −0.05 eV at +2, −0.12 eV at +1, −0.08 eV at 0, −0.11 eV at −2 and −0.17 eV at −3. DD-RSH-CAM wasn't run in that cell, and its energies at those charges are given the same changes. Any other charge takes the change of the nearest one that was repeated.", "As the Fermi level rises through the gap, the defect's charge goes from +3 to +1, then 0. (+3/+1) lies 1.40 eV above the valence-band top and 2.54 eV below the conduction-band bottom. It takes more than one electron at once (negative U), and there the charge +2 lies 0.16 eV higher. (+1/0) lies 3.16 eV above the valence-band top and 0.78 eV below the conduction-band bottom. No negative state was found to be stable in the gap.", "Counting from the valence-band top, the study from r²SCAN's energies, in HSE06's gap of 2.5 eV, has (+3/+1) at 0.24 eV; (+1/0) at 1.96 eV. That puts (+3/+1) 2.30 eV and (+1/0) 0.58 eV below HSE06's conduction-band bottom.", "At a charge of 0, with one unpaired electron and 67% of the atoms' spin on one N, it has 1 O at 1.35 Å, and one O atom has moved 0.8 Å away from it. At a charge of +1, with two unpaired electrons and 85% of the atoms' spin on one N and one O, it has 1 O at 1.22 Å. At a charge of +3, it has 2 O at 1.22 Å, and one O atom has moved 1.0 Å towards it.", "At a charge of −1 it can rearrange, but the best such structure that was found misses being stable by 0.52 eV where it comes nearest: it has 1 O at 1.47 Å, and one O atom has moved 1.1 Å away from it.", "The defect's own relaxation in DD-RSH-CAM gained 1.01 eV at +3, 0.63 eV at +2, 0.10 eV at +1, 0.03 eV at 0, 0.07 eV at −1, 0.48 eV at −2 and 0.07 eV at −3.", "The following capture's numbers are only for information, and aren't settled, since one of its two states isn't counted as stable. At a charge of +3 the defect can capture an electron from the conduction-band bottom, which frees 2.38 eV. The atoms then move, by 4.2 amu^½ Å in mass-weighted distance, and give 1.62 eV to phonons, so the emission peaks at 0.77 eV. Of that relaxation, 0.22 eV is the correction for the cell's size, mostly for the ions' polarisation beyond it. The motion and its forces are only those within the cell. By the forces that set off that motion, the phonons' mean energy is 122 meV, and so the Huang–Rhys factor is 13. That makes the band 1.05 eV wide at half its height in the cold, and 1.06 eV at 300 K. The two states' parabolas cross 0.09 eV up, which is the classical barrier to capture without light. Any error in DD-RSH-CAM's gap passes into these energies. This capture is at the level (+3/+2), 1.56 eV above the valence-band top and 2.38 eV below the conduction-band bottom. That isn't among the levels above, since the state at a charge of +2 misses being stable by 0.16 eV where it comes nearest. In that state, with one unpaired electron and 61% of the atoms' spin on one N, it has 2 O at 1.31 to 1.34 Å, and one O atom has moved 1.0 Å towards it.", "The study stops at a charge of +3, though the defect may have more electrons to lose. So a level may be missing where the Fermi level is low.", "In our tests on oxides of Zn, Cd or main-group metals, DD-RSH-CAM's gap was usually wider than the measured one, in nine of them by 0.7 eV on average. So this gap may be too wide, and levels may lie nearer one edge or both than is given.", "The search can miss holes that are trapped on separate anions, and the hybrid was given a further start for them only where its notes say so, on one choice of atoms. So a state with several holes may lie lower than any here, by some tenths of an eV or more, which would move or add levels on the valence band's side."]}, "run_times": ["HSE06 single point, with a search for lower states, in our DFT code, 2 runs (72 to 73 atoms): 211 to 875 s each on 8 vCPUs (AMD EPYC, Intel Xeon).", "HSE06 relaxation, with a search for lower states, in our DFT code, 4 runs (72 to 73 atoms): 136 to 609 s each on 8 vCPUs (AMD EPYC, Intel Xeon).", "HSE06 band edges of the host in our DFT code (4 atoms): 7 s on 16 vCPUs (AMD EPYC).", "HSE06 relaxation of the host's own cell in our DFT code (4 atoms): 24 s on 8 vCPUs (Intel Xeon).", "HSE06 band edges of the host in our DFT code (4 atoms): 31 s on 8 vCPUs (Intel Xeon).", "HSE06 relaxation, with a search for lower states, in our DFT code, 5 runs (73 atoms): 18 to 54 s each on one H200.", "HSE06 relaxation, with a search for lower states, in our DFT code, 3 runs (73 atoms): 15 to 31 s each on one H100.", "DD-RSH-CAM single point, with a search for lower states, in our DFT code, 2 runs (72 to 73 atoms): 329 to 1,062 s each on 8 vCPUs (AMD EPYC, Intel Xeon).", "DD-RSH-CAM relaxation, with a search for lower states, in our DFT code, 4 runs (72 to 73 atoms): 205 to 2,136 s each on 8 vCPUs (AMD EPYC, Intel Xeon).", "DD-RSH-CAM band edges of the host in our DFT code (4 atoms): 9 s on 16 vCPUs (AMD EPYC).", "DD-RSH-CAM relaxation of the host's own cell in our DFT code (4 atoms): 46 s on 8 vCPUs (Intel Xeon).", "DD-RSH-CAM band edges of the host in our DFT code (4 atoms): 44 s on 8 vCPUs (Intel Xeon).", "DD-RSH-CAM relaxation, with a search for lower states, in our DFT code, 6 runs (73 atoms): 30 to 58 s each on one H200.", "DD-RSH-CAM relaxation, with a search for lower states, in our DFT code, 2 runs (73 atoms): 22 to 35 s each on one H100.", "HSE06 single point of a reference in our DFT code (2 atoms): 6 s on 8 vCPUs (AMD EPYC).", "r²SCAN single point, with a search for lower states, in our DFT code, 4 runs (72 to 73 atoms): 29 to 301 s each on 8 vCPUs (AMD EPYC, Intel Xeon).", "r²SCAN single point of a reference in our DFT code (2 atoms): 3 s on 8 vCPUs (AMD EPYC)."]}